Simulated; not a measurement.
{"formula": "LiCe(CN2)2", "space_group": "P2_1/m", "property": "relaxed structure and formation energy", "method": {"name": "r²SCAN", "program": "dft", "known_error": "On compounds other than oxides and halides in our tests, it missed measured formation enthalpies by 0.06 eV per atom and volumes by 1.6% on average. Its competing phases and elements may have used any of our builds. Put on one zero, their energies agreed within 0.13 meV per atom in nine of ten, but about one magnetic run in fifty ended in another state."}, "notes": ["A learned potential took the relaxation's first steps, and DFT finished it. No distortion of lower symmetry was looked for, except any that an order of spins or orbitals brings, so the crystal may be unstable against one.", "The hull is built from a list of measured and predicted phases of these elements, in the same method. Most of those were relaxed by a learned potential and then loosely by DFT, which in a few left the potential's cell as it was.", "A label such as C1 counts that element's sites, in the structure's order.", "The formation energy is relative to bcc Li, fcc Ce, graphite and N₂ molecules.", "Our list of phases has no other structure of this formula, so none was compared.", "r²SCAN leaves the 4f electron of trivalent Ce at the Fermi level, which can make an insulator a metal. A partly filled 4f shell has several states in r²SCAN, and a calculation can end in one that is up to 0.1 eV per atom above the lowest.", "Its gap is called direct or indirect in the zone of the magnetic cell, which is twice as large as the crystal's primitive cell and folds its bands.", "r²SCAN can choose the wrong magnetic order, or give one to a crystal that really has none.", "The moment on Ce is the spin alone, without the orbital moment, which opposes the spin and is usually larger."], "caution": "Some of these results are doubtful; see the notes after them.", "structure": {"cell": {"a": 5.421, "b": 3.719, "c": 10.104, "beta": 100.9}, "sites": [["Li", "2e", 0.0908, 0.25, 0.3541], ["Ce", "2e", 0.5234, 0.25, 0.8071], ["C", "2e", 0.7175, 0.25, 0.4715], ["C", "2e", 0.9233, 0.25, 0.1096], ["N", "2e", 0.1478, 0.25, 0.1585], ["N", "2e", 0.6962, 0.25, 0.0661], ["N", "2e", 0.7012, 0.25, 0.3474], ["N", "2e", 0.7465, 0.25, 0.5939]], "relaxed_in": "r²SCAN", "before_relaxation": {"source": "a guess, made by putting other elements into another crystal's structure, and relaxing or resizing it with learned potentials", "space_group": "P2_1/m", "cell": {"a": 5.45, "b": 3.714, "c": 10.09, "beta": 101.32}, "sites": [["Li", "2e", 0.0905, 0.25, 0.3546], ["Ce", "2e", 0.5248, 0.25, 0.807], ["C", "2e", 0.7161, 0.25, 0.4716], ["C", "2e", 0.9221, 0.25, 0.1095], ["N", "2e", 0.1467, 0.25, 0.1583], ["N", "2e", 0.6949, 0.25, 0.0661], ["N", "2e", 0.7016, 0.25, 0.3472], ["N", "2e", 0.7434, 0.25, 0.5945]]}}, "values": {"formation_energy_eV_per_atom": -0.846, "energy_above_hull_meV_per_atom": 0, "cohesive_energy_eV_per_atom": 5.84, "band_gap_eV": 0.96, "gap_is_direct": false, "least_direct_gap_eV": 0.99, "density_g_per_cm3": 3.77, "volume_Å3_per_atom": 12.5, "magnetic_order": "antiferromagnetic", "kind_of_order_is_decided_in_this_method": false, "net_moment_μB_per_formula_unit": 0.0, "dimensions_of_bonding": 3, "is_polar": false, "nearest_neighbours_Å": {"C–N": 1.22, "Li–N": 2.06, "Ce–N": 2.55}, "neighbours": {"Li": "4 N (1 at 2.06, 2 at 2.08 and 1 at 2.10 Å) and 2 C at 2.47 and 2.53 Å [2 more C at 2.64 Å]", "Ce": "8 N at 2.55 to 2.66 Å", "C1 and C2": "2 N at 1.22 to 1.24 Å (177° apart) and 1 Li at 2.47 to 2.53 Å", "N1 and N3": "1 C at 1.22 to 1.24 Å, 1 Li at 2.06 to 2.10 Å and 2 Ce at 2.55 to 2.58 Å", "N2": "1 C at 1.23 Å and 3 Ce (1 at 2.61 and 2 at 2.66 Å)", "N4": "1 C at 1.22 Å, 2 Li at 2.08 Å and 1 Ce at 2.66 Å"}, "shortest_distances_of_other_pairs_Å": {"Li–Ce": 3.43, "Li–Li": 3.72, "Ce–Ce": 3.72}, "lowest_mixture_of_other_formulas": [{"formula": "Ce2(CN2)3", "space_group": "C2/m", "share_of_atoms": 0.688, "formation_energy_eV_per_atom": -0.881, "structure_is_from": "the Materials Project"}, {"formula": "Li2CN2", "space_group": "I4/mmm", "share_of_atoms": 0.312, "formation_energy_eV_per_atom": -0.765, "structure_is_from": "the Materials Project"}], "energy_above_that_mixture_meV_per_atom": -1}, "notes_on_the_results": {"notes": ["Through its 4 N, Li shares edges with 2 Ce, and corners with 2 Li (Li–N–Li 127°) and 2 Ce. Through its 8 N, Ce shares faces with 2 Ce, edges with 2 Li and 2 Ce, and corners with 2 Li. That count leaves out C.", "The relaxed crystal is itself among the listed phases, one built by analogy with a form of LiLaC₂N₄.", "The magnetic order is undecided, since the states that were compared may fill their orbitals differently.", "In its magnetic order, a distortion strains the crystal by up to 0.4% and shifts atoms by up to 0.02 Å, which is averaged out in the structure that is given. Before that averaging, Ce has 8 N at 2.55 to 2.68 Å.", "Beside the open 4f shell of trivalent Ce, the gap in r²SCAN usually opens at the 4f levels, and one of this size was typically a third of HSE06's in our tests."]}, "run_times": {"relaxation_and_ground_state": ["The learned potential PET-MAD, first guess at the structure, which DFT may not use (16 atoms): 9 s on 4 vCPUs (AMD EPYC).", "r²SCAN single point, 6 runs (16 atoms, spin-polarised): from 44 s (48 k-points) to 5.8 min (60 k-points, light settings) on 4 vCPUs (Intel Xeon), summing to 10 min.", "r²SCAN single point, 8 runs (spin-polarised): from 17 s (32 atoms, 36 k-points, light settings) to 73 s (16 atoms, 256 k-points) on 16 vCPUs, summing to 5.3 min.", "r²SCAN relaxation (16 atoms, 100 k-points, spin-polarised, 9 steps): 42 s on 16 vCPUs (AMD EPYC).", "r²SCAN single point (16 atoms, 60 k-points, light settings): 16 s on 4 vCPUs (Intel Xeon).", "r²SCAN single point, 5 runs (spin-polarised): from 9 s (32 atoms, 30 k-points, light settings) to 3.1 min (64 atoms, 48 k-points) on 16 vCPUs, summing to 5.0 min.", "r²SCAN relaxation, 2 runs (spin-polarised, 6 steps): 20 s (32 atoms, 48 k-points) and 4.2 min (64 atoms, 24 k-points) on 16 vCPUs.", "r²SCAN single point with band energies, 2 runs (32 atoms, 96 k-points, spin-polarised): 26 s (bands at 60 k-points) and 1.9 min (bands at 200 k-points) on 16 vCPUs.", "Together these used 5.5 vCPU-hours."]}}